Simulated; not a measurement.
{"formula": "C9H9ClN2O2", "space_group": "P-1", "property": "effective masses", "method": {"name": "r²SCAN+rVV10 without spin–orbit coupling or phonons, as the bare bands' conductivity masses, averaged over each edge's carriers at 300 K", "program": "The DFT code and BoltzTraP2 26.3.1"}, "notes": ["A carrier's mass is the harmonic mean over directions.", "The distance to the next band is the least at one k-point, among the states within 0.1 eV of the edge.", "Coordinates of k are in the reciprocal axes of the conventional cell.", "The remaining notes are on the crystal's structure and ground state.", "In a crystal of molecules, the gap in r²SCAN+rVV10 was typically 35 to 45% narrower than by G₀W₀ in our tests."], "values": {"electron_mass_mₑ": 3.4, "electron_masses_by_direction_mₑ": {"at 8° from the normal to the ab plane": 1.5, "at 18° from [110]": 6.9, "at 13° from [1−10]": 12}, "electron_density_of_states_mass_mₑ": 5.4, "effective_density_of_conduction_states_at_300_K_per_cm3": 3.1e+20, "conduction_bottom_at": "zone-boundary point k = (0.5, 0, 0)", "distance_to_the_next_conduction_band_eV": 0.05, "hole_mass_mₑ": 3.6, "hole_masses_by_direction_mₑ": {"at 10° from c": 1.6, "at 5° from [1−10]": 7.5, "at 11° from [110]": 13}, "hole_density_of_states_mass_mₑ": 4.3, "effective_density_of_valence_states_at_300_K_per_cm3": 2.2e+20, "valence_top_at": "zone-boundary point k = (0, 0.5, 0)", "distance_to_the_next_valence_band_eV": 0.07}, "structure": {"cell": {"a": 6.885, "b": 7.263, "c": 9.334, "alpha": 69.37, "beta": 88.15, "gamma": 88.46}, "sites": [["C", "2i", 0.0969, 0.0952, 0.2944], ["C", "2i", 0.1671, 0.1407, 0.1377], ["C", "2i", 0.1941, 0.3359, 0.042], ["C", "2i", 0.2257, -0.0003, 0.0725], ["C", "2i", 0.2408, 0.4341, 0.5665], ["C", "2i", 0.2623, 0.3843, 0.8927], ["C", "2i", 0.2847, 0.226, 0.8338], ["C", "2i", 0.341, 0.5815, 0.8211], ["C", "2i", 0.3738, 0.0965, 0.6328], ["H", "2i", 0.1002, 0.9387, 0.3691], ["H", "2i", 0.1388, 0.5144, 0.6149], ["H", "2i", 0.1694, 0.3898, 0.4815], ["H", "2i", 0.1707, 0.4502, 0.0908], ["H", "2i", 0.252, 0.0181, 0.6104], ["H", "2i", 0.2922, 0.6859, 0.8783], ["H", "2i", 0.3609, 0.5301, 0.5112], ["H", "2i", 0.4563, 0.1629, 0.5261], ["H", "2i", 0.4637, -0.0082, 0.7184], ["O", "2i", 0.0349, 0.2203, 0.3451], ["O", "2i", 0.4607, 0.6304, 0.7159], ["N", "2i", 0.2807, 0.0362, 0.9307], ["N", "2i", 0.307, 0.255, 0.6851], ["Cl", "2i", 0.2256, 0.751, 0.1879]], "relaxed_in": "r²SCAN+rVV10", "starting_structure": "a measured one from the Crystallography Open Database"}, "ground_state": {"method": "r²SCAN+rVV10", "program": "dft", "energy_above_hull_meV_per_atom": 315, "magnetic_order": "none"}, "notes_on_the_results": {"notes": ["The remaining notes are on the crystal's structure and ground state.", "Its volume ends 7% smaller than in the measured structure from which it began. The calculation leaves out thermal and zero-point expansion."], "on_the_method": {"known_error": "We have no test on crystals of molecules or on bands as narrow as its electrons' and holes', whose masses depend strongly on the functional, and whose real carriers often hop as small polarons."}}, "run_times": {"this_property": ["r²SCAN+rVV10 single point with band energies, 6 runs (46 atoms, 24 k-points): from 7 s (bands at 1 k-point) to 26 s (bands at 320 k-points) on 16 vCPUs (AMD EPYC), summing to 1.9 min.", "BoltzTraP2, band interpolation and Boltzmann transport (46 atoms, 7 bands, 579 irreducible k-points): 5 s on 4 vCPUs (AMD EPYC).", "Together these used 31 vCPU-minutes."]}}